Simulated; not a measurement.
{"formula": "SrGeO3", "space_group": "Pm-3m", "property": "the bulk modulus, at the volume where the RPA's energy is least", "method": {"name": "the RPA on the bulk modulus, starting from the crystal as relaxed in r²SCAN", "program": "VASP 6.6.1; our DFT code", "by_quantity": ["bulk modulus: RPA"], "in_general": "Exact exchange plus correlation in the random-phase approximation (RPA), on r²SCAN's orbitals, at five volumes, without vibrations. The ground state's own method gives the curve's shape. Against measurements listed by Goldzak et al. (2022) and Levämäki et al. (2014), it missed on average by 2% for seven simple insulators, 4% for ten nonmagnetic transition metals and 7% for five soft metals. r²SCAN missed by 3, 8 and 6%. VASP gives the exchange and correlation energies, or our DFT code for a soft metal, and in a check the other repeats them. Our own scripts choose the cells, combine and extrapolate the runs, and fit the curve.", "caveats": ["The error is judged from the energies' scatter and their changes with the settings, and from the error of the volume, on which a modulus depends steeply. It leaves out the RPA's own error."]}, "notes": ["VASP calculated the energy by the RPA, with exact exchange, on r²SCAN's orbitals, at 9.01, 9.47, 9.95, 10.46 and 11.00 Å³ per atom.", "The error is judged from the energies' scatter and their changes with the settings, and from the error of the volume, on which a modulus depends steeply. It leaves out the RPA's own error. The calculations went as far as 64 k-points."], "values": {"bulk_modulus_by_the_RPA_in_GPa": 209}, "structure": {"cell": {"a": 3.803}, "sites": [["Sr", "1a", 0, 0, 0], ["Ge", "1b", 0.5, 0.5, 0.5], ["O", "3c", 0, 0.5, 0.5]], "relaxed_in": "r²SCAN", "starting_structure": "a measured one from the Crystallography Open Database"}, "notes_on_the_results": {"notes": ["Bulk modulus by the RPA: 209 ± 18 GPa, at zero pressure and without vibrations. That is at 10.86 Å³ per atom, where its energy is least.", "From the same cells r²SCAN gives 193 GPa, at its own 11.00 Å³ per atom, and 204 at the RPA's volume. The two methods' own moduli differ by no more than the error, so this doesn't settle which is the larger.", "At those volumes the RPA's energy lies 292, 150, 57, 8 and 0 meV per atom above the lowest of them, and r²SCAN's figures are 317, 171, 73, 17 and 0.", "r²SCAN's curve is scaled and tilted to fit the RPA's energies, which scatter about it by 0.8 meV per atom. The symmetry is kept, so nothing here tests whether the crystal is stable."], "on_the_method": {"uncertainty_of_the_calculation": {"bulk modulus": "18 GPa"}}}, "run_times": {"this_calculation": ["Our DFT code, r²SCAN relaxation in a fixed cell, 8 runs (5 atoms, 686 k-points, 1 step): 4 to 10 s each on 4 vCPUs, summing to 49 s."]}}